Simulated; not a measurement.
{"formula": "Ca5Ga3", "space_group": "I4/mcm", "property": "surface energy and work function", "of": {"face": "(1 0 1)", "terminations": ["Ca, with Ga at 0.51 Å, Ca at 1.01 Å, Ga at 1.49 Å, Ca at 2.01 Å and Ca at 2.25 Å beneath it as cut", "Ga, with Ca at 0.52 Å and Ca at 0.76 Å beneath it as cut"]}, "method": {"name": "r²SCAN on a slab", "program": "dft", "known_error": "In our r²SCAN tests on four faces of Fe and Ni, work functions were 0.25 to 1.0 eV too low, and Fe's mean surface energy matched measurement; other magnets' are untested."}, "notes": ["The slab was started in the crystal's magnetic order, and no other was tried at the face.", "The surface stress is rough: in our test on one face of a metal, it went from 0.8 to 1.9 N/m with the mesh and the thickness.", "The cut breaks 18.0 Ca–Ga (3.17 to 3.72 Å) and 9.0 Ca–Ca (3.55 to 4.00 Å) bonds per nm², for the two new faces together.", "The slab's two sides differ, so its energy and stress are their means, and any pair of numbers is in the order of the terminations.", "The slab is bare and stoichiometric. A learned potential (PET-OMat) chose its cut and starting positions, from which r²SCAN relaxed it, with its middle held. A reconstruction may have been missed, and no other thickness was tried."], "caution": "The crystal's structure or ground state is in some doubt; see the notes after the results.", "structure": {"cell": {"a": 7.914, "c": 14.886}, "sites": [["Ca", "4c", 0, 0, 0], ["Ca", "16l", 0.1789, 0.6789, 0.1436], ["Ga", "4a", 0, 0, 0.25], ["Ga", "8h", 0.391, 0.891, 0]], "relaxed_in": "r²SCAN", "starting_structure": "a calculated one from the Materials Project", "slab": {"atoms": 32, "thickness_A": 14.0, "surface_cell": {"a": 7.91, "b": 9.31, "gamma": 115.1}}}, "values": {"mean_surface_energy_J_per_m2": 0.78, "work_function_eV": [2.84, 3.19], "mean_tensile_surface_stress_averaged_over_directions_N_per_m": 0.0, "outer_atoms_move_out_from_slab_middle_A": [{"Ca": -0.18}, {"Ga": -0.25}]}, "ground_state": {"method": "r²SCAN", "program": "dft", "energy_above_hull_meV_per_atom": 6, "magnetic_order": "ferromagnetic", "kind_of_order_is_decided_in_this_method": false}, "notes_on_the_results": {"notes": ["Another cut of this face gives 0.79 J/m², as the mean of its two sides.", "Another cut of this face gives 0.82 J/m².", "The remaining notes are on the crystal's structure and ground state.", "The magnetic order is undecided, since the lowest states are too close to rank with confidence. DFT often gives a metal weak moments that the real one lacks, so this one's may not be real."]}, "run_times": {"this_property": ["The learned potential PET-OMat, first guess at the structure, which DFT may not use (16 atoms): 9 s on 4 vCPUs (Intel Xeon).", "The learned potential PET-OMat, screening and relaxations of candidate slabs, 3 runs (at most 96 atoms): from 58 s (1 face) to 4.8 min (14 faces) on 16 vCPUs, summing to 7.1 min.", "r²SCAN relaxation in a fixed cell, 8 runs (spin-polarised, cell with vacuum): from 76 s (32 atoms, 25 k-points, 5 steps) to 12 min (64 atoms, 12 k-points, 5 steps) on 16 vCPUs (AMD EPYC), summing to 50 min.", "r²SCAN single point, 13 runs (spin-polarised): from 73 s (16 atoms, 432 k-points) to 15 min (64 atoms, 24 k-points, cell with vacuum) on 16 vCPUs (AMD EPYC), summing to 75 min.", "Together these used 35 vCPU-hours.", "These runs were for 8 cuts of its faces together."]}}